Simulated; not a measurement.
{"formula": "LiNd4AgO8", "space_group": "Cmmm", "property": "band gap", "method": {"name": "HSE06, without phonons or spin–orbit coupling", "program": "our DFT code", "known_error": "In our one test on a compound with trivalent Cu, Ag or Au, the mixed-valent AgO, HSE06's gap was a few tenths of an eV narrower than the measured one, though it often overstates other metals' gaps between d levels."}, "notes": ["HSE06's band edges were sought on its k-mesh, at points where the ground state's bands lie at or near their edges, and where its own levels pointed to a narrower gap. So a place that symmetry doesn't fix is usually taken from those bands, and is only rough.", "Real 4f levels can lie within the gap, and absorb light below it.", "Coordinates of k are in the reciprocal axes of the conventional cell.", "The remaining notes are on the crystal's structure and ground state.", "Nd is calculated as trivalent, with its 4f electrons held in the core, so their moment and levels are left out. Its PAW file is pslibrary's, regenerated with an added f projector that was set by agreement with VASP."], "structure": {"cell": {"a": 5.675, "b": 12.145, "c": 5.675}, "sites": [["Li", "2a", 0, 0, 0], ["Ag", "2c", 0.5, 0, 0.5], ["Nd", "4i", 0, 0.3506, 0], ["Nd", "4j", 0, 0.1496, 0.5], ["O", "8m", 0.25, 0.25, 0.2498], ["O", "8o", 0.2511, 0, 0.2511]], "relaxed_in": "r²SCAN", "starting_structure": "a calculated one, made by putting other elements into a structure from the Materials Project or the Crystallography Open Database and relaxing it with the learned potential PET-OMat"}, "values": {"band_gap_eV": 2.25, "gap_type": "indirect", "valence_top_at": "zone-boundary point k = (0, 0, 0.5)", "conduction_bottom_at": "zone-boundary point k = (0.5, 0.5, 0.5)", "least_direct_gap_eV": 2.47, "least_direct_gap_at": "near k = (0.54, 0.02, 0.46)"}, "ground_state": {"method": "r²SCAN", "program": "our DFT code", "energy_above_hull_meV_per_atom": 0, "band_gap_eV": 1.21, "magnetic_order_without_4f_moments": "none"}, "notes_on_the_results": {"notes": ["In hindsight, the test on AgO probably shows no error of HSE06's."]}, "run_times": {"this_property": ["Our DFT code, HSE06 single point with band energies (14 atoms, 90 k-points, bands at 7 k-points): 6.8 min on 16 vCPUs (Intel Xeon)."]}}